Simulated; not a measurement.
{"formula": "ScPd2In3", "space_group": "Pmc2_1", "property": "relaxed structure and formation energy", "method": {"name": "r²SCAN", "program": "dft", "known_error": "On alloys and other crystals with few anions or none in our tests, it missed measured formation enthalpies by 0.05 eV per atom and volumes by 1.5% on average. Its competing phases and elements may have used any of our builds. Put on one zero, their energies agreed within 0.13 meV per atom in nine of ten, but about one magnetic run in fifty ended in another state."}, "notes": ["A learned potential took the relaxation's first steps, and DFT finished it. No distortion of lower symmetry was looked for, except any that an order of spins or orbitals brings, so the crystal may be unstable against one.", "The hull is built from a list of measured and predicted phases of these elements, in the same method. Most of those were relaxed by a learned potential and then loosely by DFT, which in a few left the potential's cell as it was.", "In our tests the cohesive energies of 22 transition metals missed by 0.4 eV per atom on average, and a compound carries its elements' errors in proportion.", "The states at the Fermi level are averaged over about 0.1 eV.", "A label such as Pd1 counts that element's sites, in the structure's order.", "The formation energy is relative to hcp Sc (ferromagnetic in r²SCAN, unlike the real metal; the moments lower that metal by about 40 meV per Sc atom), fcc Pd (ferromagnetic in r²SCAN, unlike the real metal; the moments lower that metal by about 10 meV per Pd atom) and tetragonal In.", "Our list of phases has no other structure of this formula, so none was compared."], "structure": {"cell": {"a": 3.801, "b": 8.785, "c": 7.168}, "sites": [["Sc", "2a", 0, 0.0628, 0], ["Pd", "2a", 0, 0.4086, 0.2515], ["Pd", "2b", 0.5, 0.108, 0.7193], ["In", "2a", 0, 0.3078, 0.6151], ["In", "2b", 0.5, 0.1879, 0.317], ["In", "2b", 0.5, 0.394, 0.9545]], "relaxed_in": "r²SCAN", "before_relaxation": {"source": "a calculated one from the Alexandria database", "space_group": "Pmc2_1", "cell": {"a": 3.639, "b": 8.911, "c": 7.521}, "sites": [["Sc", "2a", 0, 0.0664, 0], ["Pd", "2a", 0, 0.4042, 0.2361], ["Pd", "2b", 0.5, 0.1124, 0.7146], ["In", "2a", 0, 0.318, 0.5955], ["In", "2b", 0.5, 0.1797, 0.3159], ["In", "2b", 0.5, 0.3848, 0.9418]]}}, "values": {"formation_energy_eV_per_atom": -0.603, "energy_above_hull_meV_per_atom": 59, "cohesive_energy_eV_per_atom": 3.84, "band_gap_eV": 0.0, "states_at_fermi_level_per_eV_per_atom": 0.34, "unenhanced_sommerfeld_coefficient_mJ_per_K2_per_mol_of_atoms": 0.8, "density_g_per_cm3": 8.36, "volume_Å3_per_atom": 19.95, "magnetic_order": "none", "dimensions_of_bonding": 3, "is_polar": true, "nearest_neighbours_Å": {"Pd–In": 2.68, "Sc–Pd": 2.8}, "neighbours": {"Sc": "4 Pd (2 at 2.80 and 2 at 2.89 Å) and 8 In at 3.16 to 3.50 Å", "Pd1": "8 In at 2.68 to 2.96 Å", "Pd2": "5 In (3 at 2.69, 1 at 2.97 and 1 at 3.03 Å) and 4 Sc (2 at 2.80 and 2 at 2.89 Å)", "In1": "4 Pd (1 at 2.68, 2 at 2.69 and 1 at 2.75 Å), 6 In (2 at 3.05, 2 at 3.18 and 2 at 3.44 Å) and 1 Sc at 3.36 Å", "In2": "4 Pd (1 at 2.69, 2 at 2.76 and 1 at 2.97 Å), 3 In (2 at 3.05 and 1 at 3.17 Å) and 4 Sc (2 at 3.16 and 2 at 3.19 Å)", "In3": "5 Pd (2 at 2.86, 2 at 2.96 and 1 at 3.03 Å), 5 In (1 at 3.17, 2 at 3.18 and 2 at 3.44 Å) and 2 Sc at 3.49 Å"}, "shortest_distances_of_other_pairs_Å": {"Sc–Sc": 3.75, "Pd–Pd": 3.8}, "lowest_mixture_of_other_formulas": [{"formula": "ScPdIn2", "space_group": "I4mm", "share_of_atoms": 0.533, "formation_energy_eV_per_atom": -0.673, "structure_is_by_analogy": true}, {"formula": "Pd2In3", "space_group": "P-3m1", "share_of_atoms": 0.333, "formation_energy_eV_per_atom": -0.556, "structure_is_from": "the Materials Project"}, {"formula": "ScPd2In", "space_group": "Fm-3m", "share_of_atoms": 0.133, "formation_energy_eV_per_atom": -0.882, "structure_is_from": "the Materials Project"}], "energy_above_that_mixture_meV_per_atom": 59}, "notes_on_the_results": {"notes": ["No lower state came from starting with parallel or opposed spins."]}, "run_times": {"relaxation_and_ground_state": ["The learned potential PET-MAD, first guess at the structure, which DFT may not use (12 atoms): 14 s on 4 vCPUs (AMD EPYC).", "r²SCAN single point, 8 runs (12 atoms): from 29 s (144 k-points, light settings) to 74 s (360 k-points) on 4 vCPUs (Intel Xeon), summing to 6.4 min.", "r²SCAN single point, 5 runs (spin-polarised, light settings): from 18 s (12 atoms, 144 k-points) to 43 s (24 atoms, 80 k-points) on 16 vCPUs (Intel Xeon), summing to 2.9 min.", "r²SCAN relaxation, 2 runs (12 atoms): 26 s (360 k-points, 4 steps) and 36 s (168 k-points, 9 steps) on 16 vCPUs (Intel Xeon).", "r²SCAN single point with band energies (12 atoms, 200 k-points, bands at 198 k-points): 37 s on 16 vCPUs (Intel Xeon).", "Together these used 99 vCPU-minutes."]}}